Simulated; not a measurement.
{"formula": "Sr2PbPuO6", "space_group": "P2_1/c", "property": "Bader charges", "method": {"name": "r²SCAN+U (U = 1 eV on Pu), with Bader's analysis of the density", "program": "our DFT code", "known_error": "In our tests on over 100 crystals, our DFT code's and VASP's mean charges of an element differed by 0.01 e in the median, and by about 0.3 e at most, in perchlorates, where our DFT code's match a calculation with all the electrons."}, "notes": ["A Bader charge is not an oxidation state: in a salt it's usually smaller, and in an alloy it also counts how the atoms share the space.", "Our own script averages the atoms' charges, and gives any maximum of the density on a bond between two like atoms of a non-metal or metalloid to those atoms.", "The values leave out spin–orbit coupling.", "The remaining notes are on the crystal's structure and ground state.", "With spin–orbit coupling a gap in r²SCAN+U is usually too narrow, so it needn't be nearer the real one than the gap without.", "r²SCAN+U can choose the wrong magnetic order, or give one to a crystal that really has none."], "caution": "The crystal's structure or ground state is in some doubt; see the notes after the results.", "values": {"mean_charges_e": {"Sr": 1.63, "Pb": 1.42, "Pu": 2.61, "O": -1.21}, "mean_basin_volumes_Å3": {"Sr": 17.2, "Pb": 20.4, "Pu": 13.9, "O": 15.3}}, "structure": {"cell": {"a": 5.99, "b": 6.247, "c": 10.429, "beta": 124.73}, "sites": [["Sr", "4e", 0.2306, 0.0534, 0.7448], ["Pb", "2a", 0, 0, 0], ["Pu", "2d", 0.5, 0, 0.5], ["O", "4e", 0.1702, 0.1739, 0.4526], ["O", "4e", 0.2514, 0.7263, 0.4256], ["O", "4e", 0.3919, 0.06, 0.2745]], "relaxed_in": "r²SCAN+U (U = 1 eV on Pu)", "starting_structure": "a calculated one from the Alexandria database"}, "ground_state": {"method": "r²SCAN+U", "program": "our DFT code", "energy_above_hull_meV_per_atom": 79, "magnetic_order": "antiferromagnetic"}, "notes_on_the_results": {"notes": ["The remaining notes are on the crystal's structure and ground state.", "The ground state's moments on plutonium are the spins alone, without the orbital moments that spin–orbit coupling brings. The real moments on plutonium, and their order, may be quite different, or they may vanish.", "The ground state's band edges weren't searched for again with spin–orbit coupling, so its gap with that may be too wide."]}, "run_times": {"this_property": ["Our DFT code, r²SCAN+U single point with Bader charges (40 atoms, 60 k-points, spin-polarised): 82 s on 16 vCPUs (Intel Xeon)."]}}